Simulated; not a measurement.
{"formula": "ZnS2O7", "space_group": "P-1", "property": "large polarons", "method": {"name": "r²SCAN, by Fröhlich's model and Feynman's solution of it, from the band masses, the Born charges and the vibrations at Γ", "program": "dft", "known_error": "In our tests on six simple semiconductors and halides, the electrons' coupling lay within 20% of the value that follows from measurements in five (listed by Devreese, arXiv:cond-mat/0004497) and was half of it in CuCl (whose measured phonon we took from memory), and holes, edges of d or f bands and compounds of Pb, Bi or Po weren't tested."}, "notes": ["Masses are in electron masses, at the polar phonons' energy from each band edge, and α is the Fröhlich coupling. The model leaves out short-range forces, which can trap a carrier whatever its α.", "Here k is in the reciprocal vectors of the cell that is given.", "The remaining notes are on the crystal's structure and ground state.", "The gap in r²SCAN is typically 20 to 30% too narrow, by our tests."], "caution": "Some of these results are doubtful; see the notes after them.", "values": {"electron_frohlich_coupling": 2.98, "electron_polaron_binding_meV": 165, "electron_polaron_mass_m_e": 1.0, "hole_frohlich_coupling": null, "hole_polaron_binding_meV": null, "hole_polaron_mass_m_e": null, "mean_longitudinal_polar_phonon_meV": 53}, "structure": {"cell": {"a": 4.872, "b": 7.019, "c": 8.162, "alpha": 93.37, "beta": 94.23, "gamma": 107.41}, "sites": [["Zn", "1a", 0, 0, 0], ["Zn", "1h", 0.5, 0.5, 0.5], ["S", "2i", 0.0259, 0.6528, 0.2732], ["S", "2i", 0.3626, 0.7445, 0.8147], ["O", "2i", 0.0977, 0.8241, 0.1778], ["O", "2i", 0.1425, 0.8444, 0.8191], ["O", "2i", 0.1228, 0.3228, 0.5833], ["O", "2i", 0.2654, 0.5736, 0.3048], ["O", "2i", 0.2092, 0.5135, 0.8567], ["O", "2i", 0.4131, 0.1934, 0.0498], ["O", "2i", 0.4609, 0.7342, 0.6521]], "relaxed_in": "r²SCAN", "starting_structure": "a guess, made by putting other elements into another crystal's structure, and relaxing or resizing it with learned potentials"}, "ground_state": {"method": "r²SCAN", "program": "dft", "energy_above_hull_meV_per_atom": 0, "magnetic_order": "none"}, "notes_on_the_results": {"notes": ["ε∞ is 2.47 and ε₀ is 5.79, and 1/ε∞ − 1/ε₀, as a mean over directions, is 0.231. The longitudinal polar modes that screen most lie between 20 and 167 meV. One mean stands for them only roughly.", "Electrons, at Γ: the conductivity mass is 0.56, and α uses ⟨√m⟩² = 0.56. Summed over the polar modes, α is 2.98, and with a mean phonon of 53 meV the length √(ħ/2mω) is 11.3 Å. The polaron is bound by 165 meV, and its mass is 1.0.", "Holes, at Γ: the conductivity mass is 4.1, and α uses ⟨√m⟩² = 4.7. Summed over the polar modes, α is 8.62, and with a mean phonon of 54 meV the length √(ħ/2mω) is 3.9 Å. The polaron is bound by 582 meV, and its mass is 480. With the band's anisotropy, the coupling is taken to add to the polaron's mass as α = 10.09 would in a round band. By direction and band, the masses run from about 2.2 to 13 or more, so one mass stands for them only roughly. The polaron's binding and mass are unsure, since so strongly coupled a carrier may well trap itself and hop, which a large polaron's model doesn't describe. None of these numbers for the holes counts as a value, since in r²SCAN another valley at the zone-boundary point k = (0.5, −0.5, 0), or a flat stretch of the band, lies within 0.05 eV of their edge, and the model leaves that out."]}, "run_times": {"this_property": ["r²SCAN DFPT Γ-point phonons, permittivity and Born charges with their ground state (20 atoms, 40 k-points, further k-points of its own for the field's response): 54 s on 16 vCPUs (AMD EPYC).", "r²SCAN single point with band energies, 4 runs (20 atoms, 40 k-points): from 7 s (bands at 53 k-points) to 10 s (bands at 67 k-points) on 16 vCPUs, summing to 35 s.", "Together these used 24 vCPU-minutes."]}}